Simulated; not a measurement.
{"formula": "In3SbS6", "space_group": "P2_1/m", "property": "shifts of the vibrations at Γ with pressure", "method": {"name": "harmonic modes at Γ, from force constants by displacements in r²SCAN+rVV10, in cells with 2% less and more volume, with the shape and atoms relaxed", "program": "The DFT code, with our own scripts for the modes and their slopes", "known_error": "In our tests on 14 insulators without moments, half of 62 measured slopes, all under 10 cm⁻¹ per GPa, were met within 0.4, and nine in ten within 1.1."}, "notes": ["A Grüneisen parameter is −d ln ν/d ln V, and a slope is that times the frequency over the bulk modulus, both at zero pressure and 0 K.", "A line whose frequency is imaginary or zero is given no shift.", "Under 50 cm⁻¹ neither a Grüneisen parameter nor a slope counts as a value, since a small error in the forces can change them much.", "In our tests, two codes' Grüneisen parameters differed by up to 0.15 for lines above 170 cm⁻¹, and mostly by up to 0.4 for those from 90 to 150, and none under 90 was compared. For a line near 90 cm⁻¹ that pressure softens fast, they were −5.9 and −4.4.", "Polar modes are taken at their transverse frequencies.", "The cell's angles change too, so the axes' changes needn't add up to the volume's.", "A negative frequency is an imaginary one.", "Wavevectors q are in the reciprocal axes of the conventional cell.", "The values leave out spin–orbit coupling.", "The remaining notes are on the crystal's structure and ground state.", "The gap in r²SCAN+rVV10 is typically 20 to 30% too narrow, by our tests."], "caution": "Some of these results are doubtful; see the notes after them.", "structure": {"cell": {"a": 10.661, "b": 3.86, "c": 12.474, "beta": 116.49}, "sites": [["In", "2e", 0.0292, 0.25, 0.1329], ["In", "2e", 0.2212, 0.25, 0.7125], ["In", "2e", 0.6216, 0.25, 0.4696], ["Sb", "2e", 0.4109, 0.25, 0.0915], ["S", "2e", 0.0138, 0.25, 0.7531], ["S", "2e", 0.3505, 0.25, 0.3913], ["S", "2e", 0.475, 0.25, 0.7447], ["S", "2e", 0.6463, 0.25, 0.0896], ["S", "2e", 0.8345, 0.25, 0.4341], ["S", "2e", 0.8371, 0.25, 0.9185]], "relaxed_in": "r²SCAN+rVV10", "starting_structure": "a calculated one from the Alexandria database"}, "values": {"highest_mode_slope_cm-1_per_GPa": null, "highest_mode_gruneisen_parameter": null, "least_gruneisen_parameter_of_modes_from_50_cm-1": null, "modes": [{"frequency_cm-1": -21, "symmetry": "Bg", "allowed_in": "Raman", "gruneisen_parameter": null, "slope_cm-1_per_GPa": null, "kinetic_energy_and_motion": "Sb 84%"}, {"frequency_cm-1": -9, "symmetry": "Au", "allowed_in": "infrared", "gruneisen_parameter": null, "slope_cm-1_per_GPa": null, "kinetic_energy_and_motion": "Sb 41%, In 30%, S 29%"}, {"frequency_cm-1": 25, "symmetry": "Bu", "allowed_in": "infrared", "gruneisen_parameter": null, "slope_cm-1_per_GPa": null, "kinetic_energy_and_motion": "In 72%, S 25%"}, {"frequency_cm-1": 43, "symmetry": "Ag", "allowed_in": "Raman", "gruneisen_parameter": null, "slope_cm-1_per_GPa": null, "kinetic_energy_and_motion": "In 77%, S 16%"}, {"frequency_cm-1": 44, "symmetry": "Au", "allowed_in": "infrared", "gruneisen_parameter": null, "slope_cm-1_per_GPa": null, "kinetic_energy_and_motion": "In 47%, Sb 39%"}, {"frequency_cm-1": 48, "symmetry": "Bg", "allowed_in": "Raman", "gruneisen_parameter": null, "slope_cm-1_per_GPa": null, "kinetic_energy_and_motion": "In 74%, S 16%"}, {"frequency_cm-1": 49, "symmetry": "Bu", "allowed_in": "infrared", "gruneisen_parameter": null, "slope_cm-1_per_GPa": null, "kinetic_energy_and_motion": "In 48%, S 27%, Sb 25%"}, {"frequency_cm-1": 53, "symmetry": "Ag", "allowed_in": "Raman", "gruneisen_parameter": null, "slope_cm-1_per_GPa": null, "kinetic_energy_and_motion": "In 60%, Sb 22%, S 18%"}, {"frequency_cm-1": 53, "symmetry": "Au", "allowed_in": "infrared", "gruneisen_parameter": null, "slope_cm-1_per_GPa": null, "kinetic_energy_and_motion": "In 83%, S 16%"}, {"frequency_cm-1": 57, "symmetry": "Ag", "allowed_in": "Raman", "gruneisen_parameter": null, "slope_cm-1_per_GPa": null, "kinetic_energy_and_motion": "In 82%, S 17%"}, {"frequency_cm-1": 60, "symmetry": "Bu", "allowed_in": "infrared", "gruneisen_parameter": null, "slope_cm-1_per_GPa": null, "kinetic_energy_and_motion": "In 58%, Sb 22%, S 20%"}, {"frequency_cm-1": 74, "symmetry": "Bg", "allowed_in": "Raman", "gruneisen_parameter": null, "slope_cm-1_per_GPa": null, "kinetic_energy_and_motion": "In 85%"}, {"frequency_cm-1": 75, "symmetry": "Bg", "allowed_in": "Raman", "gruneisen_parameter": null, "slope_cm-1_per_GPa": null, "kinetic_energy_and_motion": "In 79%, S 17%"}, {"frequency_cm-1": 81, "symmetry": "Au", "allowed_in": "infrared", "gruneisen_parameter": null, "slope_cm-1_per_GPa": null, "kinetic_energy_and_motion": "S 73%, In 27%; stretches Sb–S and In–S"}, {"frequency_cm-1": 82, "symmetry": "Ag", "allowed_in": "Raman", "gruneisen_parameter": null, "slope_cm-1_per_GPa": null, "kinetic_energy_and_motion": "In 64%, Sb 23%"}, {"frequency_cm-1": 83, "symmetry": "Bu", "allowed_in": "infrared", "gruneisen_parameter": null, "slope_cm-1_per_GPa": null, "kinetic_energy_and_motion": "In 66%, S 23%"}, {"frequency_cm-1": 96, "symmetry": "Bu", "allowed_in": "infrared", "gruneisen_parameter": null, "slope_cm-1_per_GPa": null, "kinetic_energy_and_motion": "Sb 37%, S 33%, In 30%"}, {"frequency_cm-1": 110, "symmetry": "Ag", "allowed_in": "Raman", "gruneisen_parameter": null, "slope_cm-1_per_GPa": null, "kinetic_energy_and_motion": "In 50%, S 45%"}, {"frequency_cm-1": 111, "symmetry": "Ag", "allowed_in": "Raman", "gruneisen_parameter": null, "slope_cm-1_per_GPa": null, "kinetic_energy_and_motion": "In 41%, Sb 40%, S 19%"}, {"frequency_cm-1": 114, "symmetry": "Bu", "allowed_in": "infrared", "gruneisen_parameter": null, "slope_cm-1_per_GPa": null, "kinetic_energy_and_motion": "In 55%, S 42%"}, {"frequency_cm-1": 128, "symmetry": "Ag", "allowed_in": "Raman", "gruneisen_parameter": null, "slope_cm-1_per_GPa": null, "kinetic_energy_and_motion": "S 35%, Sb 34%, In 31%"}, {"frequency_cm-1": 133, "symmetry": "Ag", "allowed_in": "Raman", "gruneisen_parameter": null, "slope_cm-1_per_GPa": null, "kinetic_energy_and_motion": "Sb 45%, In 39%, S 15%"}, {"frequency_cm-1": 154, "symmetry": "Au", "allowed_in": "infrared", "gruneisen_parameter": null, "slope_cm-1_per_GPa": null, "kinetic_energy_and_motion": "S 92%; stretches In–S"}, {"frequency_cm-1": 165, "symmetry": "Bg", "allowed_in": "Raman", "gruneisen_parameter": null, "slope_cm-1_per_GPa": null, "kinetic_energy_and_motion": "S 99%; stretches In–S"}, {"frequency_cm-1": 165, "symmetry": "Bu", "allowed_in": "infrared", "gruneisen_parameter": null, "slope_cm-1_per_GPa": null, "kinetic_energy_and_motion": "S 66%, Sb 21%"}, {"frequency_cm-1": 177, "symmetry": "Ag", "allowed_in": "Raman", "gruneisen_parameter": null, "slope_cm-1_per_GPa": null, "kinetic_energy_and_motion": "S 76%, In 24%"}, {"frequency_cm-1": 192, "symmetry": "Bu", "allowed_in": "infrared", "gruneisen_parameter": null, "slope_cm-1_per_GPa": null, "kinetic_energy_and_motion": "S 68%, In 20%"}, {"frequency_cm-1": 192, "symmetry": "Bg", "allowed_in": "Raman", "gruneisen_parameter": null, "slope_cm-1_per_GPa": null, "kinetic_energy_and_motion": "S 97%; stretches Sb–S and In–S"}, {"frequency_cm-1": 204, "symmetry": "Ag", "allowed_in": "Raman", "gruneisen_parameter": null, "slope_cm-1_per_GPa": null, "kinetic_energy_and_motion": "S 68%, In 32%"}, {"frequency_cm-1": 214, "symmetry": "Bg", "allowed_in": "Raman", "gruneisen_parameter": null, "slope_cm-1_per_GPa": null, "kinetic_energy_and_motion": "S 96%; stretches Sb–S"}, {"frequency_cm-1": 219, "symmetry": "Au", "allowed_in": "infrared", "gruneisen_parameter": null, "slope_cm-1_per_GPa": null, "kinetic_energy_and_motion": "S 96%; stretches Sb–S"}, {"frequency_cm-1": 219, "symmetry": "Ag", "allowed_in": "Raman", "gruneisen_parameter": null, "slope_cm-1_per_GPa": null, "kinetic_energy_and_motion": "S 79%, In 18%; stretches In–S"}, {"frequency_cm-1": 223, "symmetry": "Bu", "allowed_in": "infrared", "gruneisen_parameter": null, "slope_cm-1_per_GPa": null, "kinetic_energy_and_motion": "S 73%, In 21%; stretches In–S"}, {"frequency_cm-1": 228, "symmetry": "Ag", "allowed_in": "Raman", "gruneisen_parameter": null, "slope_cm-1_per_GPa": null, "kinetic_energy_and_motion": "S 87%; stretches In–S"}, {"frequency_cm-1": 234, "symmetry": "Bu", "allowed_in": "infrared", "gruneisen_parameter": null, "slope_cm-1_per_GPa": null, "kinetic_energy_and_motion": "S 82%; stretches In–S"}, {"frequency_cm-1": 241, "symmetry": "Au", "allowed_in": "infrared", "gruneisen_parameter": null, "slope_cm-1_per_GPa": null, "kinetic_energy_and_motion": "S 78%, In 22%; stretches In–S"}, {"frequency_cm-1": 243, "symmetry": "Bu", "allowed_in": "infrared", "gruneisen_parameter": null, "slope_cm-1_per_GPa": null, "kinetic_energy_and_motion": "S 88%; stretches In–S"}, {"frequency_cm-1": 247, "symmetry": "Bg", "allowed_in": "Raman", "gruneisen_parameter": null, "slope_cm-1_per_GPa": null, "kinetic_energy_and_motion": "S 80%, In 20%; stretches In–S"}, {"frequency_cm-1": 255, "symmetry": "Bu", "allowed_in": "infrared", "gruneisen_parameter": null, "slope_cm-1_per_GPa": null, "kinetic_energy_and_motion": "S 81%, In 19%; stretches In–S"}, {"frequency_cm-1": 259, "symmetry": "Ag", "allowed_in": "Raman", "gruneisen_parameter": null, "slope_cm-1_per_GPa": null, "kinetic_energy_and_motion": "S 87%"}, {"frequency_cm-1": 262, "symmetry": "Au", "allowed_in": "infrared", "gruneisen_parameter": null, "slope_cm-1_per_GPa": null, "kinetic_energy_and_motion": "S 85%; stretches In–S"}, {"frequency_cm-1": 264, "symmetry": "Bg", "allowed_in": "Raman", "gruneisen_parameter": null, "slope_cm-1_per_GPa": null, "kinetic_energy_and_motion": "S 87%; stretches In–S"}, {"frequency_cm-1": 265, "symmetry": "Au", "allowed_in": "infrared", "gruneisen_parameter": null, "slope_cm-1_per_GPa": null, "kinetic_energy_and_motion": "S 87%; stretches In–S"}, {"frequency_cm-1": 267, "symmetry": "Bu", "allowed_in": "infrared", "gruneisen_parameter": null, "slope_cm-1_per_GPa": null, "kinetic_energy_and_motion": "S 76%, In 23%; stretches In–S"}, {"frequency_cm-1": 269, "symmetry": "Ag", "allowed_in": "Raman", "gruneisen_parameter": null, "slope_cm-1_per_GPa": null, "kinetic_energy_and_motion": "S 85%; stretches In–S"}, {"frequency_cm-1": 285, "symmetry": "Bg", "allowed_in": "Raman", "gruneisen_parameter": null, "slope_cm-1_per_GPa": null, "kinetic_energy_and_motion": "S 89%; stretches In–S"}, {"frequency_cm-1": 287, "symmetry": "Bu", "allowed_in": "infrared", "gruneisen_parameter": null, "slope_cm-1_per_GPa": null, "kinetic_energy_and_motion": "S 92%; stretches In–S"}, {"frequency_cm-1": 289, "symmetry": "Ag", "allowed_in": "Raman", "gruneisen_parameter": null, "slope_cm-1_per_GPa": null, "kinetic_energy_and_motion": "S 91%; stretches In–S"}, {"frequency_cm-1": 290, "symmetry": "Ag", "allowed_in": "Raman", "gruneisen_parameter": null, "slope_cm-1_per_GPa": null, "kinetic_energy_and_motion": "S 94%"}, {"frequency_cm-1": 295, "symmetry": "Ag", "allowed_in": "Raman", "gruneisen_parameter": null, "slope_cm-1_per_GPa": null, "kinetic_energy_and_motion": "S 95%; stretches Sb–S and In–S"}, {"frequency_cm-1": 296, "symmetry": "Bu", "allowed_in": "infrared", "gruneisen_parameter": null, "slope_cm-1_per_GPa": null, "kinetic_energy_and_motion": "S 89%; stretches In–S"}, {"frequency_cm-1": 302, "symmetry": "Bu", "allowed_in": "infrared", "gruneisen_parameter": null, "slope_cm-1_per_GPa": null, "kinetic_energy_and_motion": "S 80%, In 17%; stretches In–S"}, {"frequency_cm-1": 307, "symmetry": "Ag", "allowed_in": "Raman", "gruneisen_parameter": null, "slope_cm-1_per_GPa": null, "kinetic_energy_and_motion": "S 87%; stretches In–S"}, {"frequency_cm-1": 312, "symmetry": "Ag", "allowed_in": "Raman", "gruneisen_parameter": null, "slope_cm-1_per_GPa": null, "kinetic_energy_and_motion": "S 83%, In 17%; stretches In–S"}, {"frequency_cm-1": 321, "symmetry": "Bu", "allowed_in": "infrared", "gruneisen_parameter": null, "slope_cm-1_per_GPa": null, "kinetic_energy_and_motion": "S 85%; stretches Sb–S"}, {"frequency_cm-1": 353, "symmetry": "Bu", "allowed_in": "infrared", "gruneisen_parameter": null, "slope_cm-1_per_GPa": null, "kinetic_energy_and_motion": "S 92%; stretches In–S"}, {"frequency_cm-1": 359, "symmetry": "Ag", "allowed_in": "Raman", "gruneisen_parameter": null, "slope_cm-1_per_GPa": null, "kinetic_energy_and_motion": "S 90%; stretches In–S"}], "bulk_modulus_GPa": 31, "percent_change_of_axes_for_1_percent_of_volume": {"a": 0.25, "b": 0.14, "c": 0.31}}, "ground_state": {"method": "r²SCAN+rVV10", "program": "dft", "energy_above_hull_meV_per_atom": 32, "magnetic_order": "none"}, "notes_on_the_results": {"notes": ["An imaginary frequency means that in r²SCAN+rVV10 the crystal would distort along that vibration. Moving the atoms along the vibration at 21i cm⁻¹ would lower the space group to P-1.", "No shift counts as a value, since the structure is unstable as calculated.", "Its harmonic spectrum, by frozen waves, has a mode of 31i cm⁻¹ at q = (1/2, 0, 0), so the crystal may distort at 0 K, and all of this is for the undistorted structure."]}, "run_times": {"this_property": ["r²SCAN+rVV10 relaxation in a fixed cell, 7 runs (20 atoms, 84 k-points): from 18 s (6 steps) to 48 s (8 steps) on 16 vCPUs (AMD EPYC), summing to 3.8 min.", "r²SCAN+rVV10 finite-difference Γ-point phonons with their ground state, 3 runs (20 atoms, 40 k-points): 4.8 to 8.8 min each on 16 vCPUs (Intel Xeon), summing to 20 min.", "Together these used 6.2 vCPU-hours."]}}